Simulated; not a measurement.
{"formula": "CsKPbO3", "space_group": "Cmcm", "property": "refractive index and optical absorption", "method": {"name": "r²SCAN by independent particles, moved to HSE06's gap, without excitons, local fields, phonons or spin–orbit coupling", "program": "dft", "known_error": "In our tests on 54 crystals with direct gaps over 1.2 eV, it missed the refractive index measured below the gap by 3% on average, while Abbe numbers were about a quarter too high, and absorption near the edge was often only half the measured."}, "notes": ["If p, d or f levels of Pb form a band edge, spin–orbit coupling mixes them, which can brighten a weak or forbidden transition, though not one that parity forbids, and can shrink the spread between polarisations.", "The onsets share the error of HSE06's gap. In our tests on 150 semiconductors to which it gave 1 to 4 eV, HSE06 missed the measured gap by 0.3 eV on average, and was up to about 1 eV too narrow in ionic ones.", "The remaining notes are on the crystal's structure and ground state.", "The gap in r²SCAN is typically 20 to 30% too narrow, by our tests."], "caution": "The crystal's structure or ground state is in some doubt; see the notes after the results.", "values": {"refractive_index_at_long_wavelengths": 1.87, "electronic_permittivity": 3.5, "refractive_index_at_589_nm": 1.95, "refractive_index_at_589_nm_by_polarisation": {"along a": 1.91, "along b": 1.95, "along c": 2.0}, "birefringence_at_long_wavelengths": 0.073, "birefringence_at_589_nm": 0.092, "abbe_number": null, "onset_of_direct_absorption_at_1_per_μm_eV": 2.91, "onset_above_band_gap_eV": 0.2, "onset_of_direct_absorption_at_10_per_μm_eV": 3.41, "direct_absorption_at_589_nm_per_μm": 0, "efficiency_of_an_ideal_solar_cell_0.5_μm_thick_by_direct_absorption_percent": 5.8}, "structure": {"cell": {"a": 6.565, "b": 12.663, "c": 6.135}, "sites": [["Cs", "4c", 0, 0.2559, 0.25], ["K", "4c", 0, 0.583, 0.25], ["Pb", "4c", 0, 0.9463, 0.25], ["O", "4c", 0, 0.785, 0.25], ["O", "8e", 0.2128, 0, 0]], "relaxed_in": "r²SCAN", "starting_structure": "a calculated one, made by putting other elements into a structure from the Materials Project or the Crystallography Open Database and relaxing it with the learned potential PET-OMat"}, "ground_state": {"method": "r²SCAN", "program": "dft", "energy_above_hull_meV_per_atom": 12, "magnetic_order": "none"}, "notes_on_the_results": {"notes": ["Every transition is moved up by 0.90 eV, which makes the least direct gap 2.71 eV, as in HSE06. That is also its band gap.", "The transition across r²SCAN's least direct gap, at Γ, is forbidden or nearly so: its Kane energy 2|p|²/m is under 0.01 eV. The first transition at that point whose mean Kane energy is 1 eV or more lies 0.57 eV higher.", "Some polarisation reaches 1 per μm at 2.78 eV, and at 3.26 eV all of them do, a spread of 0.48 eV. By axis, it is first reached at 3.01 eV along a, 3.26 eV along b and 2.78 eV along c.", "Up to 10 eV, the mean ε₂, smoothed by 0.1 eV, has 6 peaks, of which the lowest in energy and the most prominent are 2.3 at 4.0 eV, 1.9 at 6.2 eV, 3.4 at 7.4 eV and 3.0 at 7.9 eV.", "The mean index rises by 0.0831 from 656 to 486 nm, for an Abbe number of 11.5, which doesn't count, since the crystal absorbs at or near those wavelengths.", "Sunlight (AM1.5G) offers 3.9 mA/cm² above the band gap of 2.71 eV, of which a film 500 nm thick on a mirror, with no reflection at its front, absorbs 2.6. With only the radiative loss of a perfect absorber with that gap, a film's efficiency would be 5.8%.", "The remaining notes are on the crystal's structure and ground state.", "The crystal lies 12 meV per atom above another structure of this formula, one built by analogy with a form of CsKSnO₃, in space group C2/c."]}, "run_times": {"this_property": ["HSE06 single point with band energies (12 atoms, 36 k-points, bands at 3 k-points): 20 s on 16 vCPUs (Intel Xeon).", "r²SCAN single point with independent-particle optics (12 atoms, 96 k-points, 48-point k-mesh for the optics, 99 bands, k·p interpolation between the k-points): 58 s on 4 vCPUs (Intel Xeon).", "r²SCAN single point with independent-particle optics (12 atoms, 96 k-points, 1 k-point for the optics, 21 empty bands): 21 s on 4 vCPUs (Intel Xeon).", "Together these used 11 vCPU-minutes."]}}